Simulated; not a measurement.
{"formula": "Na5AtBr4", "space_group": "C2/m", "property": "band gap", "method": {"name": "HSE06, without phonons or spin–orbit coupling, but for the values that name the coupling", "program": "dft", "known_error": "We have no test against measurement on compounds of At, and in our tests on ten ionic halides to which it gave 4 to 6 eV, HSE06 was 1.1 to 2.6 eV narrower than the measured band gap."}, "notes": ["The change that spin–orbit coupling makes to the gap is from HSE06 made self-consistent with it.", "Coordinates of k are in the reciprocal axes of the conventional cell.", "The remaining notes are on the crystal's structure and ground state.", "Nearly all the compounds of At from which the hull is built are copies of like elements' compounds, so a missing competing phase is likelier than usual.", "Spin–orbit coupling, left out unless a result names it, is strong in At. In our r²SCAN tests it raised four astatides' formation energies by 0.2 eV per At atom, lowered KAtF₄'s by as much, and narrowed the astatides' gaps by up to 0.9 eV."], "values": {"band_gap_eV": 3.85, "gap_type": "indirect, but nearly direct", "valence_top_at": "zone-boundary point k = (1, 0, −0.5)", "conduction_bottom_at": "Γ", "least_direct_gap_eV": 3.86, "least_direct_gap_at": "Γ", "band_gap_with_spin_orbit_eV": 3.31, "gap_type_with_spin_orbit": "direct, or nearly so", "least_direct_gap_with_spin_orbit_eV": 3.31}, "structure": {"cell": {"a": 14.153, "b": 4.281, "c": 10.486, "beta": 119.34}, "sites": [["Na", "2a", 0, 0, 0], ["Na", "4i", 0.2059, 0, 0.8152], ["Na", "4i", 0.3899, 0, 0.612], ["At", "2c", 0, 0, 0.5], ["Br", "4i", 0.2006, 0, 0.2927], ["Br", "4i", 0.4014, 0, 0.0969]], "relaxed_in": "r²SCAN+rVV10", "starting_structure": "a guess, made by putting other elements into another crystal's structure, with its cell estimated from like compounds, by learned potentials and a fit to DFT's volumes"}, "ground_state": {"method": "r²SCAN+rVV10", "program": "dft", "energy_above_hull_meV_per_atom": 17, "band_gap_eV": 3.5, "band_gap_with_spin_orbit_eV": 3.0, "magnetic_order": "none"}, "run_times": {"this_property": ["HSE06 single point with band energies, 2 runs (10 atoms, 24 k-points): 13 s (bands at 1 k-point) and 23 s (bands at 2 k-points) on 16 vCPUs (Intel Xeon).", "HSE06+SOC single point with band energies (10 atoms, 24 k-points, bands at 1 k-point): 11 min on 16 vCPUs (Intel Xeon).", "Together these used 3.0 vCPU-hours."]}}